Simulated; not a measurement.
{"formula": "Fe3Ni2Pd2", "space_group": "Cmmm", "property": "electric field gradients and quadrupole couplings", "method": {"name": "r²SCAN", "program": "our DFT code", "known_error": "In our tests on 74 crystals, none a known magnet or with a U, 83 quadrupole couplings lay typically 10% from the measured ones, but small ones can be far off, and in four salts with nearly degenerate d orbitals Fe's Mössbauer splittings were mostly 1.6 to 3 times too large."}, "notes": ["The gradients are for atoms at rest. Vzz is the tensor's principal value of largest size. A coupling is the size of eQVzz/h, for the isotope's tabulated quadrupole moment Q (Stone, IAEA, INDC(NDS)-0833, 2021). A site's number counts its element's sites in the structure's order.", "The gradient at Pd is what is left of large parts that cancel. In our repeats of gradients over 0.3 × 10²¹ V/m² that passed our other checks, our DFT code's and VASP's sizes differed by over a quarter at 3 of 36 sites of Pd and 12 of 55 of Pt.", "The gradient at Ni is less sure than the known error says. In our repeats of gradients over 0.3 × 10²¹ V/m² that passed our other checks, our DFT code's and VASP's sizes differed by over a quarter at 17 of 48 sites of Ni and 12 of 44 of Ir, against 4% of all others.", "The gradients are those of the magnetic state, whose order, uneven filling of the orbitals or slight distortion can give a site a gradient or an asymmetry that the structure's symmetry forbids. Where it makes a site's atoms differ, the largest is given. An NQR line leaves out the hyperfine field of that order, which would split it.", "The remaining notes are on the crystal's structure and ground state.", "r²SCAN puts the magnetic metals Cr, Fe and Co too low in energy beside many of their compounds, so one that has been made can seem unstable, most of all where that element is among its competing phases.", "r²SCAN can give a metal moments that are too large, or that the real one lacks, and can choose the wrong order."], "caution": "Some of these results are doubtful; see the notes after them.", "structure": {"cell": {"a": 3.717, "b": 18.181, "c": 2.645}, "sites": [["Fe", "2a", 0, 0, 0], ["Fe", "4i", 0, 0.1609, 0], ["Ni", "4j", 0, 0.2879, 0.5], ["Pd", "4j", 0, 0.4247, 0.5]], "relaxed_in": "r²SCAN", "starting_structure": "a calculated one from the Alexandria database"}, "values": {"sites": {"Fe1": {"Vzz_1e21_V_per_m2": -3.8, "asymmetry": 0.46}, "Fe2": {"Vzz_1e21_V_per_m2": 1.43, "asymmetry": 0.2}, "Ni": {"Vzz_1e21_V_per_m2": -1.47, "asymmetry": 0.79, "Vzz_axis": "along b (towards a neighbouring Pd)", "isotope": "61Ni", "quadrupole_coupling_size_MHz": 5.76, "highest_NQR_line_MHz": 3.16}, "Pd": {"Vzz_1e21_V_per_m2": 3.6, "asymmetry": 0.23, "isotope": "105Pd", "quadrupole_coupling_size_MHz": 57.5, "highest_NQR_line_MHz": 17.1}}}, "ground_state": {"method": "r²SCAN", "program": "our DFT code", "energy_above_hull_meV_per_atom": 97, "magnetic_order": "ferromagnetic"}, "notes_on_the_results": {"notes": ["By Löwdin's projections, Ni's d orbitals hold 8.82 electrons, and dxy + dx²−y² − (dxz + dyz)/2 − dz² is −0.01, with z along the axis of Vzz. These counts move charge from anions to cations, so they compare only between sites with like neighbours, and to about 0.03 electron. A positive imbalance makes Vzz more positive, but uneven p orbitals, which aren't counted, often outweigh it.", "At Fe1, Fe2 and Pd, a coarser mesh of k-points may change the gradient by up to a quarter, or by 0.04 × 10²¹ V/m² where it is small."]}, "run_times": {"this_property": ["Our DFT code, r²SCAN single point with electric field gradients, 2 runs (7 atoms, spin-polarised): 42 s (2,160 k-points) and 2.1 min (4,500 k-points) on 16 vCPUs.", "Our DFT code, r²SCAN single point (7 atoms, 960 k-points, spin-polarised): 35 s on 16 vCPUs (AMD EPYC).", "Together these used 54 vCPU-minutes."]}}